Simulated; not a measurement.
{"formula": "SrScIn4O8", "space_group": "R3m", "property": "electric field gradients and quadrupole couplings", "method": {"name": "r²SCAN", "program": "dft", "known_error": "In our tests on 74 crystals, 83 quadrupole couplings of various elements lay typically 10% from the measured ones, and within 25% four times in five, though small ones can be far off."}, "notes": ["The gradients are for atoms at rest. Vzz is the tensor's principal value of largest size. A coupling is the size of eQVzz/h, for the isotope's tabulated quadrupole moment Q (Stone, IAEA, INDC(NDS)-0833, 2021). A site's number counts its element's sites in the structure's order.", "Spin–orbit coupling is left out, which can move the gradients at and beside In. In our tests it moved some heavy elements' by next to nothing, and Bi's in Bi₂Se₃ by over half."], "caution": "Some of these results are doubtful; see the notes after them.", "values": {"sites": {"Sr": {"Vzz_1e21_V_per_m2": 2.01, "asymmetry": 0.0, "isotope": "87Sr", "quadrupole_coupling_size_MHz": 14.8, "highest_NQR_line_MHz": 2.47}, "Sc": {"Vzz_1e21_V_per_m2": -2.75, "asymmetry": 0.0, "isotope": "45Sc", "quadrupole_coupling_size_MHz": 14.6, "highest_NQR_line_MHz": 3.14}, "In1": {"Vzz_1e21_V_per_m2": -0.21, "asymmetry": 0.0, "Vzz_axis": "along c (towards a neighbouring O)", "isotope": "115In", "quadrupole_coupling_size_MHz": 3.99, "highest_NQR_line_MHz": 0.665}, "In2": {"Vzz_1e21_V_per_m2": -6.58, "asymmetry": 0.15, "Vzz_axis": "at 45° to its shortest bond (to O)", "isotope": "115In", "quadrupole_coupling_size_MHz": 123, "highest_NQR_line_MHz": 20.4}, "O1": {"Vzz_1e21_V_per_m2": -5.61, "asymmetry": 0.0, "isotope": "17O", "quadrupole_coupling_size_MHz": 3.47, "highest_NQR_line_MHz": 1.04}, "O2": {"Vzz_1e21_V_per_m2": 2.85, "asymmetry": 0.0, "isotope": "17O", "quadrupole_coupling_size_MHz": 1.76, "highest_NQR_line_MHz": 0.529}, "O3": {"Vzz_1e21_V_per_m2": -4.21, "asymmetry": 1.0, "isotope": "17O", "quadrupole_coupling_size_MHz": 2.61, "highest_NQR_line_MHz": 0.69}, "O4": {"Vzz_1e21_V_per_m2": -4.87, "asymmetry": 0.69, "isotope": "17O", "quadrupole_coupling_size_MHz": 3.02, "highest_NQR_line_MHz": 0.84}}}, "structure": {"cell": {"a": 6.628, "c": 16.028}, "sites": [["Sr", "3a", 0, 0, 0], ["Sc", "3a", 0, 0, 0.3729], ["In", "3a", 0, 0, 0.752], ["In", "9b", 0.1655, 0.8345, 0.2101], ["O", "3a", 0, 0, 0.1453], ["O", "3a", 0, 0, 0.6145], ["O", "9b", 0.1504, 0.8496, 0.4628], ["O", "9b", 0.1937, 0.8063, 0.9575]], "relaxed_in": "r²SCAN", "starting_structure": "a calculated one from the Alexandria database"}, "ground_state": {"method": "r²SCAN", "program": "dft", "energy_above_hull_meV_per_atom": 116, "magnetic_order": "none"}, "notes_on_the_results": {"notes": ["By Löwdin's projections, In1's p orbital along the axis of Vzz holds 0.35 electrons, and the two across it 0.35 each on average; In2's p orbital along the axis of Vzz holds 0.42 electrons, and the two across it 0.39 each on average. These counts move charge from anions to cations, so they compare only between sites with like neighbours, and to about 0.03 electron. In our tests an imbalance of under 0.2 electron followed the gradient poorly.", "At Sr, Sc, O1, O2, O3 and O4, a coarser mesh of k-points may change the gradient by up to a quarter, or by 0.04 × 10²¹ V/m² where it is small.", "Where the asymmetry is near 1, Vzz's sign and axis say little.", "The remaining notes are on the crystal's structure and ground state.", "The ground state's Fermi level lies about 2.0 eV above a gap of about 1.4 eV, with 1 electron between them for every 14 atoms, and about 0.5 eV below a gap of about 0.7 eV, with 1 hole between them for every 14 atoms."]}, "run_times": {"this_property": ["r²SCAN single point with electric field gradients (14 atoms, 1,024 k-points): 17 s on 16 vCPUs (AMD EPYC).", "r²SCAN single point with electric field gradients (14 atoms, 432 k-points): 26 s on 4 vCPUs (AMD EPYC).", "r²SCAN single point (14 atoms, 432 k-points): 38 s on 4 vCPUs (AMD EPYC).", "Together these used 8.8 vCPU-minutes."]}}